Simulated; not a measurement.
{"formula": "YMg2Ga9", "space_group": "P4/mmm", "property": "plasma frequency and Fermi velocity", "method": {"name": "r²SCAN", "program": "The DFT code and BoltzTraP2 26.3.1", "known_error": "In our tests on 28 metals, its plasma frequencies missed the measured ones by 13% in the median and were mostly too high, most of all in the magnets Fe and FeSn, at 1.7 and 2.6 times the measured."}, "notes": ["BoltzTraP2 interpolated the bands from 1496 irreducible k-points. The sums over the Fermi surface are at 300 K, without spin–orbit coupling. The plasma frequency is Drude's, unscreened. All electrons are taken to have one mean free path λ, which isn't calculated. Correlations that make electrons heavier are left out."], "structure": {"cell": {"a": 4.171, "c": 12.556}, "sites": [["Y", "1a", 0, 0, 0], ["Mg", "2g", 0, 0, 0.336], ["Ga", "1c", 0.5, 0.5, 0], ["Ga", "2e", 0, 0.5, 0.5], ["Ga", "2h", 0.5, 0.5, 0.3336], ["Ga", "4i", 0, 0.5, 0.1766]], "relaxed_in": "r²SCAN", "starting_structure": "a calculated one from the Alexandria database"}, "values": {"plasma_frequency_eV": 7.1, "rms_fermi_velocity_1e5_m_per_s": 9.82, "resistivity_times_mean_free_path_1e-16_ohm_m2": 10.1, "lowest_plasma_frequency_eV": 6.55, "highest_plasma_frequency_eV": 7.36, "resistivity_times_mean_free_path_along_best_axis_1e-16_ohm_m2": 9.61, "resistivity_times_mean_free_path_along_worst_axis_1e-16_ohm_m2": 11.3}, "ground_state": {"method": "r²SCAN", "program": "dft", "energy_above_hull_meV_per_atom": 87, "magnetic_order": "none"}, "notes_on_the_results": {"notes": ["The plasma frequency is 7.36 eV in the ab plane and 6.55 along c, with a root mean square of 7.10. On their own k-mesh, these sums have 0.36 states per eV and atom at the Fermi level.", "The resistivity times λ is 9.61 × 10⁻¹⁶ Ω m² in the ab plane and 11.3 along c, with a harmonic mean of 10.1."]}, "run_times": {"this_property": ["r²SCAN single point with band energies (12 atoms, 196 k-points, bands at 45 k-points): 15 s on 4 vCPUs (AMD EPYC).", "r²SCAN single point with band energies, 8 runs (12 atoms, 196 k-points): from 8 s (bands at 105 k-points) to 39 s (bands at 1,496 k-points) on 16 vCPUs (AMD EPYC), summing to 2.8 min.", "BoltzTraP2, band interpolation and Boltzmann transport, 5 runs (12 atoms): from 12 s (8 bands, 45 irreducible k-points) to 31 s (9 bands, 1,496 irreducible k-points) on 4 vCPUs (Intel Xeon), summing to 89 s.", "Together these used 52 vCPU-minutes."]}}